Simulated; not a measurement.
{"formula": "LiAu5", "space_group": "Cmmm", "property": "plasma frequency and Fermi velocity", "method": {"name": "r²SCAN", "program": "The DFT code and BoltzTraP2 26.3.1", "known_error": "In our tests on 28 metals, its plasma frequencies missed the measured ones by 13% in the median and were mostly too high, most of all in the magnets Fe and FeSn, at 1.7 and 2.6 times the measured."}, "notes": ["BoltzTraP2 interpolated the bands from 342 irreducible k-points. The sums over the Fermi surface are at 300 K, without spin–orbit coupling. The plasma frequency is Drude's, unscreened. All electrons are taken to have one mean free path λ, which isn't calculated. Correlations that make electrons heavier are left out."], "structure": {"cell": {"a": 3.955, "b": 12.475, "c": 4.075}, "sites": [["Li", "2a", 0, 0, 0], ["Au", "2c", 0.5, 0, 0.5], ["Au", "4i", 0, 0.3404, 0], ["Au", "4j", 0, 0.164, 0.5]], "relaxed_in": "r²SCAN", "starting_structure": "a calculated one from the Alexandria database"}, "values": {"plasma_frequency_eV": 6.83, "rms_fermi_velocity_1e5_m_per_s": 10.9, "resistivity_times_mean_free_path_1e-16_ohm_m2": 12.4, "lowest_plasma_frequency_eV": 6.58, "highest_plasma_frequency_eV": 7.05, "resistivity_times_mean_free_path_along_best_axis_1e-16_ohm_m2": 11.8, "resistivity_times_mean_free_path_along_worst_axis_1e-16_ohm_m2": 12.9}, "ground_state": {"method": "r²SCAN", "program": "dft", "energy_above_hull_meV_per_atom": 0, "magnetic_order": "none"}, "notes_on_the_results": {"notes": ["The plasma frequency is 7.05 eV along c, 6.86 along b and 6.58 along a, with a root mean square of 6.83. On their own k-mesh, these sums have 0.25 states per eV and atom at the Fermi level.", "The resistivity times λ is 11.8 × 10⁻¹⁶ Ω m² along b, 12.7 along a and 12.9 along c, with a harmonic mean of 12.4."]}, "run_times": {"this_property": ["r²SCAN single point with band energies (6 atoms, 480 k-points, bands at 136 k-points): 29 s on 4 vCPUs (Intel Xeon).", "r²SCAN single point with band energies, 2 runs (6 atoms, 480 k-points): 5 s (bands at 342 k-points) and 7 s (bands at 320 k-points) on 16 vCPUs (AMD EPYC).", "BoltzTraP2, band interpolation and Boltzmann transport, 2 runs (6 atoms, 5 bands): 9 s (136 irreducible k-points) and 10 s (342 irreducible k-points) on 4 vCPUs (AMD EPYC).", "Together these used 6.4 vCPU-minutes."]}}